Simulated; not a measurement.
{"material": "amorphous Ta₅₄Y₂₉Zr₁₇ oxide", "family": "amorphous high-κ oxides", "design": {"base": "Ta", "second": "Zr", "second_percent": 17, "third": "Y", "third_percent": 29, "fourth": null, "fourth_percent": 0, "nitrogen": 0}, "nominal_atomic_percent": {"O": 68.0, "Ta": 17.28, "Y": 9.28, "Zr": 5.44}, "method": "One cell of this glass, which learned potentials quenched from the melt and DFT then relaxed. One cell's values scatter about the glass's. Springs kept the hot anions from pairing. So fast a quench leaves more disorder than a real glass has, and the composition may really crystallise or unmix. VASP then calculated the cells in r²SCAN+rVV10 at one k-point, without spin. A cell counts as relaxed if no force is over 0.15 eV/Å. A learned potential proposes how the ions follow a strain or a field, and directions in which it slides are pinned. That can leave one cell's modulus a fifth too high. The moduli are Voigt's averages, an upper bound. Neighbours are counted within 1.32 times the cation's usual distance to its three nearest anions, and their means are over the cations. The mean bond length averages each kind of bond's median. The formation energy is from the elements' crystals and molecules, whose runs had their own cutoff and k-meshes, with no correction. The electrons' responses are plain r²SCAN's. The spectrum is of independent electrons on a finer mesh, with the empty bands raised by HSE06's shift. Tauc's line is fitted where α is 30,000 to 200,000 per cm, and no gap is given where it ends well below the cells' lowest transitions. The index is at 633 nm, from ε∞ in a finite field, with that spectrum's dispersion.", "check_against_measurements": {"summary": "Against measurements on dense films and bulk glasses of oxides and oxynitrides, this method's mean error, and its root-mean-square error in a change, were: density 1% low and 5% (45 cases); Young's modulus 18% low and 21% (29 cases); index 1% high and 3% (34 cases); dielectric constant κ 3% low and 37% (76 cases); Tauc gap 13% low and 23% (31 cases, and 1 with no value). Over amorphous materials of all sorts, they were 1% high and 2% for 50 bond lengths, and 1% high and 13% for 53 coordination numbers. No formation energy or thermal conductivity was compared.", "properties": {"density": {"bar": "met", "least_change_taken_as_resolved": "12%"}, "Young's modulus": {"bar": "missed, with an error in a change of 21% (23% among films), against a bar of 11% and 64% for predicting no change", "least_change_taken_as_resolved": "26%"}, "refractive index": {"bar": "missed, with an error in a change of 4.1% among films, against a bar of 3.5% and 19% for predicting no change", "least_change_taken_as_resolved": "7%"}, "dielectric constant κ": {"bar": "missed, with an error in a change of 37% (45% among films), against a bar of 15% and 90% for predicting no change", "least_change_taken_as_resolved": "57%"}, "Tauc gap": {"bar": "missed, with an error in a change of 23%, against a bar of 9% and 39% for predicting no change", "least_change_taken_as_resolved": "26%"}, "mean bond length": {"bar": "missed, with an error in a change of 2.7% among films, against a bar of 2% and 22% for predicting no change", "least_change_taken_as_resolved": "4%"}, "mean coordination number": {"bar": "missed, with an error in a change of 13% (15% among films), against a bar of 10% and 69% for predicting no change", "least_change_taken_as_resolved": "17%"}}}, "atoms_in_the_cell": {"O": 70, "Ta": 18, "Y": 10, "Zr": 5}, "density_g_per_cm3": 7.082, "youngs_modulus_gpa": 108.955, "mean_coordination": 6.333, "mean_bond_length_angstrom": 2.118, "formation_energy_ev_per_atom": -3.393, "bulk_modulus_gpa": 72.72, "shear_modulus_gpa": 43.572, "failures": [], "structure_from_the_learned_potential": {"cubic_cell_side_angstrom": 11.072, "positions_angstrom": {"O": [[0.918, 8.546, 9.852], [6.977, 2.086, 3.266], [4.629, 5.114, 4.299], [1.929, 5.665, 4.335], [9.374, 5.595, 6.37], [3.862, 8.902, 2.665], [10.657, 0.138, 8.806], [3.158, 1.414, 0.942], [2.038, 2.806, 4.599], [5.274, 5.175, 9.25], [2.605, 0.087, 9.378], [8.401, 5.351, 9.003], [10.325, 10.623, 6.092], [3.695, 3.688, 2.249], [1.496, 5.623, 6.803], [9.788, 0.83, 2.669], [0.993, 2.723, 10.483], [2.312, 2.566, 8.302], [5.532, 10.554, 3.216], [9.361, 3.477, 2.394], [2.046, 5.988, 9.774], [4.485, 1.845, 3.659], [6.203, 4.199, 1.934], [2.587, 0.274, 2.97], [6.286, 8.155, 1.247], [5.606, 0.881, 8.892], [6.718, 9.772, 5.186], [2.608, 7.399, 0.914], [0.493, 2.97, 6.646], [8.502, 1.498, 10.53], [1.771, 0.387, 6.37], [8.156, 6.252, 1.597], [5.698, 0.874, 0.955], [0.866, 2.622, 2.168], [10.932, 6.281, 8.806], [6.391, 5.875, 6.881], [9.429, 9.613, 0.669], [6.075, 3.066, 5.51], [3.754, 6.714, 7.368], [3.634, 7.564, 4.873], [7.572, 3.099, 7.686], [7.188, 4.86, 4.073], [0.733, 5.362, 1.159], [0.332, 11.049, 0.507], [8.414, 8.511, 6.774], [9.272, 8.843, 9.244], [9.276, 3.148, 5.191], [0.504, 8.295, 1.748], [4.601, 7.661, 9.912], [4.055, 9.906, 0.387], [4.747, 6.237, 1.456], [6.579, 3.054, 10.227], [4.192, 1.457, 6.711], [8.324, 0.748, 5.059], [10.073, 6.832, 0.228], [4.026, 2.873, 9.983], [7.249, 7.493, 9.019], [5.657, 9.008, 7.814], [9.943, 2.96, 8.721], [2.334, 9.039, 7.313], [4.296, 10.163, 5.585], [9.278, 9.306, 3.754], [1.066, 9.201, 4.34], [7.116, 10.133, 10.14], [0.053, 8.111, 6.915], [6.245, 7.557, 4.1], [9.476, 4.068, 0.026], [10.337, 5.75, 3.366], [3.584, 3.991, 6.513], [7.961, 11.01, 7.444]], "Ta": [[7.412, 9.479, 8.345], [0.917, 9.672, 6.12], [0.969, 6.876, 0.038], [6.655, 0.981, 10.46], [2.561, 1.719, 10.193], [4.469, 8.026, 0.634], [5.467, 3.534, 3.569], [10.716, 9.97, 10.104], [3.321, 5.683, 5.626], [8.372, 3.612, 9.563], [2.36, 2.21, 6.421], [8.564, 9.883, 5.363], [2.511, 2.273, 2.809], [5.479, 6.746, 8.313], [4.175, 10.968, 1.935], [8.774, 2.14, 3.611], [9.876, 5.322, 1.64], [4.976, 8.937, 4.339]], "Y": [[4.791, 4.311, 0.314], [5.231, 3.043, 8.026], [10.395, 2.059, 0.712], [3.95, 10.524, 7.766], [0.743, 4.103, 8.679], [2.064, 7.543, 3.149], [5.838, 0.816, 5.09], [8.137, 7.971, 0.066], [9.62, 1.524, 7.105], [0.04, 4.705, 5.171]], "Zr": [[1.648, 7.227, 8.055], [7.61, 4.491, 5.981], [6.453, 6.263, 2.636], [10.608, 9.92, 2.259], [9.281, 6.905, 7.916]]}}, "structure_relaxed_by_dft": {"cubic_cell_side_angstrom": 11.029, "positions_angstrom": {"O": [[0.967, 8.552, 9.793], [6.913, 2.064, 3.223], [4.639, 5.085, 4.293], [1.931, 5.576, 4.289], [9.389, 5.558, 6.38], [3.793, 8.871, 2.647], [10.64, 0.181, 8.773], [3.112, 1.424, 0.963], [1.991, 2.785, 4.599], [5.285, 5.152, 9.208], [2.582, 0.061, 9.348], [8.406, 5.326, 8.936], [10.301, 10.551, 6.061], [3.68, 3.671, 2.256], [1.487, 5.608, 6.771], [9.758, 0.852, 2.646], [0.985, 2.762, 10.463], [2.283, 2.537, 8.29], [5.489, 10.492, 3.202], [9.295, 3.496, 2.392], [2.11, 5.921, 9.713], [4.422, 1.8, 3.642], [6.161, 4.189, 1.884], [2.463, 0.26, 2.949], [6.219, 8.123, 1.277], [5.604, 0.842, 8.85], [6.683, 9.712, 5.167], [2.567, 7.371, 0.832], [0.486, 2.956, 6.641], [8.457, 1.48, 10.526], [1.769, 0.364, 6.324], [8.099, 6.274, 1.62], [5.637, 0.861, 0.98], [0.826, 2.69, 2.169], [10.942, 6.311, 8.92], [6.412, 5.873, 6.835], [9.469, 9.661, 0.675], [6.057, 3.046, 5.482], [3.775, 6.672, 7.326], [3.584, 7.504, 4.829], [7.541, 3.095, 7.65], [7.172, 4.819, 4.033], [0.702, 5.35, 1.124], [0.432, 0.033, 0.512], [8.4, 8.469, 6.758], [9.263, 8.856, 9.219], [9.255, 3.118, 5.17], [0.503, 8.268, 1.68], [4.594, 7.639, 9.857], [3.996, 9.889, 0.371], [4.656, 6.223, 1.496], [6.537, 3.03, 10.179], [4.184, 1.43, 6.692], [8.286, 0.738, 5.019], [9.983, 6.844, 0.235], [4.017, 2.816, 9.955], [7.271, 7.467, 9.008], [5.666, 8.935, 7.786], [9.908, 2.904, 8.728], [2.361, 8.987, 7.263], [4.265, 10.102, 5.578], [9.262, 9.295, 3.711], [1.046, 9.124, 4.276], [7.092, 10.084, 10.141], [0.076, 8.053, 6.909], [6.196, 7.495, 4.135], [9.41, 4.076, 0.033], [10.315, 5.771, 3.359], [3.562, 3.951, 6.489], [7.948, 10.969, 7.394]], "Ta": [[7.419, 9.451, 8.335], [0.934, 9.602, 6.069], [0.905, 6.831, 10.981], [6.608, 0.977, 10.449], [2.518, 1.702, 10.158], [4.407, 8.006, 0.627], [5.425, 3.494, 3.514], [10.734, 9.97, 10.082], [3.306, 5.654, 5.595], [8.329, 3.591, 9.52], [2.36, 2.187, 6.405], [8.536, 9.835, 5.328], [2.458, 2.268, 2.799], [5.506, 6.739, 8.274], [4.102, 10.92, 1.944], [8.719, 2.132, 3.585], [9.802, 5.332, 1.642], [4.94, 8.892, 4.32]], "Y": [[4.72, 4.332, 0.279], [5.22, 3.024, 7.987], [10.336, 2.069, 0.702], [3.958, 10.461, 7.762], [0.727, 4.098, 8.654], [2.021, 7.427, 3.073], [5.822, 0.802, 5.072], [8.106, 8.053, 0.139], [9.618, 1.52, 7.065], [0.053, 4.662, 5.14]], "Zr": [[1.716, 7.194, 8.035], [7.603, 4.472, 5.942], [6.386, 6.239, 2.639], [10.694, 9.93, 2.288], [9.286, 6.9, 7.909]]}}, "run_times": ["melt and quench on the learned potential PET-MAD-S 1.6 (with VASP's single points, to correct its pressure), 6 runs (97 to 103 atoms): 7,507 to 9,701 s each on 4 vCPUs (AMD EPYC).", "r²SCAN+rVV10 relaxation in VASP, 6 runs (97 to 103 atoms): 493 to 1,508 s each on 16 vCPUs (AMD EPYC, Intel Xeon).", "r²SCAN response to a field in VASP, 4 runs (97 to 100 atoms): 1,550 to 3,199 s each on 16 vCPUs (AMD EPYC).", "r²SCAN+rVV10 force constants in VASP, 4 runs (97 to 100 atoms): 458 to 779 s each on 16 vCPUs (AMD EPYC, Intel Xeon).", "r²SCAN+rVV10 elastic constants in VASP, 6 runs (97 to 103 atoms): 488 to 1,663 s each on 16 vCPUs (AMD EPYC, Intel Xeon).", "HSE06 levels in VASP, 4 runs (97 to 100 atoms): 199 to 280 s each on 16 vCPUs (AMD EPYC, Intel Xeon).", "r²SCAN optical spectrum in VASP, 4 runs (97 to 100 atoms): 596 to 1,113 s each on 16 vCPUs (AMD EPYC)."]}